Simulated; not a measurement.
{"formula": "Na3Ca2TaSe6", "space_group": "C2/m", "property": "Bader charges", "method": {"name": "r²SCAN+rVV10, with Bader's analysis of the density", "program": "our DFT code", "known_error": "In our tests on over 100 crystals, our DFT code's and VASP's mean charges of an element differed by 0.01 e in the median, and by about 0.3 e at most, in perchlorates, where our DFT code's match a calculation with all the electrons."}, "notes": ["A Bader charge is not an oxidation state: in a salt it's usually smaller, and in an alloy it also counts how the atoms share the space.", "Our own script averages the atoms' charges, and gives any maximum of the density on a bond between two like atoms of a non-metal or metalloid to those atoms.", "The values leave out spin–orbit coupling.", "The remaining notes are on the crystal's structure and ground state.", "The gap in r²SCAN+rVV10 is typically 20 to 30% too narrow, by our tests.", "With spin–orbit coupling a gap in r²SCAN+rVV10 is usually too narrow, so it needn't be nearer the real one than the gap without."], "values": {"mean_charges_e": {"Na": 0.86, "Ca": 1.47, "Ta": 2.07, "Se": -1.26}, "mean_basin_volumes_Å3": {"Na": 9.5, "Ca": 13.4, "Ta": 13.5, "Se": 36.8}}, "structure": {"cell": {"a": 7.037, "b": 12.189, "c": 7.167, "beta": 109.35}, "sites": [["Na", "2a", 0, 0, 0], ["Na", "4g", 0, 0.3284, 0], ["Ca", "4h", 0, 0.1663, 0.5], ["Ta", "2d", 0, 0.5, 0.5], ["Se", "4i", 0.276, 0, 0.7246], ["Se", "8j", 0.2269, 0.3488, 0.7273]], "relaxed_in": "r²SCAN+rVV10", "starting_structure": "a calculated one from the Alexandria database"}, "ground_state": {"method": "r²SCAN+rVV10", "program": "our DFT code", "energy_above_hull_meV_per_atom": 16, "magnetic_order": "none"}, "run_times": {"this_property": ["Our DFT code, r²SCAN+rVV10 single point with Bader charges (12 atoms, 135 k-points): 23 s on 16 vCPUs (Intel Xeon)."]}}